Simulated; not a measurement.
{"series": "Films of Pd2Be (space group I4/mmm) with diffuse faces", "what_changes": "the face and the current's direction", "about": "These values are gathered from the members' own records, and the series may have further members that aren't given here. A pair of members is compared in the methods that have both. The methods disagree on it if two put it in opposite orders, each by more than any stated margin, and it's otherwise too close to tell if one is within that margin. Signs are counted likewise. A percentage is null where the mean size is within the margin. Agreement between methods doesn't show that they're right.", "quantities": [{"quantity": "the resistivity at 10 nm and 295 K, in µΩ cm", "methods_and_checks": ["Plane-wave PAW DFT, on perfect crystals, each at its functional's own 0 K lattice. Each film or square line is a flawless single crystal at 295 K, with the bulk's bands, and with walls that are assumed to scatter every electron diffusely. Grain boundaries, liners, surface states and confinement are left out, so the narrowest widths only show that model's limit. It's solved in the relaxation-time approximation, in which each state takes the transport time of the nearest patch of the Fermi surface in the bulk's full Boltzmann solution for scattering by phonons. A mean is over 192 evenly spread orientations, as for long grains in series. This model passed its lab check on elemental metals' films. With diffuse faces the main method differed from 16 measured rises in resistivity of thin single-crystal films, of 6 elemental metals and nearly all from one laboratory, by 39% on average (12 too low), where our limit for passing is 50%, and gave about half of the one magnet's. It differed from 12 less certain values by a factor of 1.5 on average. An earlier study of this model missed a stricter limit on more films. Lines are unchecked. No compound has a firm check. The indices count a conventional cell whose a, b and c are 2.75, 2.75 and 9.79 Å."], "members": [{"member": "(001), with the current along [100]", "r²SCAN": 5.85, "PBEsol": 5.77, "RPBE": 6.35, "r²SCAN with spin–orbit coupling": 5.91}, {"member": "(001), with the current at right angles to [100]", "r²SCAN": 5.85, "PBEsol": 5.77, "RPBE": 6.35, "r²SCAN with spin–orbit coupling": 5.91}, {"member": "(100), with the current along [010]", "r²SCAN": 6.42, "PBEsol": 6.14, "RPBE": 6.95, "r²SCAN with spin–orbit coupling": 6.53}, {"member": "(100), with the current at right angles to [010]", "r²SCAN": 11.1, "PBEsol": 11.7, "RPBE": 11.9, "r²SCAN with spin–orbit coupling": 11.2}, {"member": "(110), with the current along [1-10]", "r²SCAN": 7.7, "PBEsol": 7.75, "RPBE": 8.26, "r²SCAN with spin–orbit coupling": 7.73}, {"member": "(110), with the current at right angles to [1-10]", "r²SCAN": 9.25, "PBEsol": 9.98, "RPBE": 10.0, "r²SCAN with spin–orbit coupling": 9.36}, {"member": "(101), with the current along [010]", "r²SCAN": 6.16, "PBEsol": 5.94, "RPBE": 6.68, "r²SCAN with spin–orbit coupling": 6.27}, {"member": "(101), with the current at right angles to [010]", "r²SCAN": 9.52, "PBEsol": 10.1, "RPBE": 10.3, "r²SCAN with spin–orbit coupling": 9.65}, {"member": "(111), with the current along [1-10]", "r²SCAN": 7.84, "PBEsol": 7.86, "RPBE": 8.39, "r²SCAN with spin–orbit coupling": 7.86}, {"member": "(111), with the current at right angles to [1-10]", "r²SCAN": 9.43, "PBEsol": 10.1, "RPBE": 10.2, "r²SCAN with spin–orbit coupling": 9.54}], "agreement": {"margin": 0.08, "all methods": {"on_each_member's_sign": {"agree": 10, "disagree": 0}, "on_each_pair's_order": {"agree": 43, "disagree": 0, "too_close_to_tell": 2}}, "PBEsol against r²SCAN": {"on_each_member's_sign": {"agree": 10, "disagree": 0}, "on_each_pair's_order": {"agree": 43, "disagree": 0, "too_close_to_tell": 2}, "mean_difference": 0.199, "mean_absolute_difference_as_percent_of_the_mean_size": 4.2, "mean_absolute_difference_in_changes_between_members_as_percent_of_their_mean_size": 21.2}, "RPBE against r²SCAN": {"on_each_member's_sign": {"agree": 10, "disagree": 0}, "on_each_pair's_order": {"agree": 44, "disagree": 0, "too_close_to_tell": 1}, "mean_difference": 0.626, "mean_absolute_difference_as_percent_of_the_mean_size": 7.9, "mean_absolute_difference_in_changes_between_members_as_percent_of_their_mean_size": 6.7}, "r²SCAN with spin–orbit coupling against r²SCAN": {"on_each_member's_sign": {"agree": 10, "disagree": 0}, "on_each_pair's_order": {"agree": 44, "disagree": 0, "too_close_to_tell": 1}, "mean_difference": 0.084, "mean_absolute_difference_as_percent_of_the_mean_size": 1.1, "mean_absolute_difference_in_changes_between_members_as_percent_of_their_mean_size": 2.0}}}]}